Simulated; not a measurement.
{"formula": "Fe5Al8", "space_group": "I-43m", "property": "magnetic moments under pressure", "method": {"name": "r²SCAN, from cells of slightly less and more volume with the shape and atoms relaxed, at 0 K", "program": "dft", "known_error": "In our tests of r²SCAN on three strongly magnetic metals, the net moment's fall with pressure was within 12% of the measured one in two of them, but three times too small in YFe₂, and in 29 crystals whose d ln m/d ln V was 1 or more, another meta-GGA found no magnetic order in half, and typically differed by a factor of two in the rest."}, "notes": ["The remaining notes are on the crystal's structure and ground state.", "r²SCAN puts the magnetic metals Cr, Fe and Co too low in energy beside many of their compounds, so one that has been made can seem unstable, most of all where that element is among its competing phases.", "r²SCAN can give a metal moments that are too large, or that the real one lacks, and can choose the wrong order."], "structure": {"cell": {"a": 8.81}, "sites": [["Fe", "8c", 0.1687, 0.1687, 0.1687], ["Fe", "12e", 0.3592, 0, 0], ["Al", "8c", 0.3945, 0.3945, 0.3945], ["Al", "24g", 0.1893, 0.1893, 0.4619]], "relaxed_in": "r²SCAN", "starting_structure": "a calculated one from the Materials Project"}, "values": {"log_moment_slope_with_log_volume": 1.14, "hydrostatic_bulk_modulus_GPa": 132}, "ground_state": {"method": "r²SCAN", "program": "dft", "energy_above_hull_meV_per_atom": 43, "magnetic_order": "antiferromagnetic"}, "notes_on_the_results": {"notes": ["With 2% less and more volume (steps of 0.02 in ln V), and the shape and atoms relaxed, in the same magnetic order, the pressure changes by +2.75 and −2.52 GPa, which is a bulk modulus of 132 GPa.", "The integral of the spin density's size, which is 0.99 μB per atom, changes by −2.28% when squeezed and by +2.27% when stretched, so d ln m/d ln V is 1.14."]}, "run_times": {"this_property": ["r²SCAN relaxation in a fixed cell, 3 runs (52 atoms, 128 k-points, spin-polarised, 3 steps): 1.8 to 5.3 min each on 16 vCPUs (AMD EPYC), summing to 9.3 min."]}}